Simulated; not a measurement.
{"formula": "(C3H5ON2)(NO3)", "space_group": "Cc", "property": "band gap", "method": {"name": "HSE06, without phonons or spin–orbit coupling, but for the values that name the coupling", "program": "dft", "known_error": "In our tests on crystals of molecules or rare-gas atoms, HSE06's gap was 2 to 4.6 eV narrower than our G₀W₀'s and 3.8 narrower than one measured band gap, though 0.3 above one edge of absorption."}, "notes": ["The nitrate ion also absorbs light near 4.1 eV, by an excitation within the ion, which a band gap leaves out (in water at 303 nm: Holliman et al., 2017, Sci. Rep. 7, 11105).", "HSE06's band edges were sought on its k-mesh, at points where the ground state's bands lie at or near their edges, and where its own levels pointed to a narrower gap. So a place that symmetry doesn't fix is usually taken from those bands, and is only rough.", "Coordinates of k are in the reciprocal axes of the conventional cell."], "structure": {"cell": {"a": 3.463, "b": 17.273, "c": 8.976, "beta": 89.92}, "sites": [["C", "4a", 0, 0.0817, 0], ["C", "4a", 0.0193, 0.0949, 0.8505], ["C", "4a", 0.2573, 0.1978, 0.9684], ["H", "4a", 0.1788, 0.1529, 0.1836], ["H", "4a", 0.3676, 0.1629, 0.6374], ["H", "4a", 0.3902, 0.2533, 0.9874], ["H", "4a", 0.389, 0.4675, 0.5597], ["H", "4a", 0.4368, 0.4392, 0.2559], ["O", "4a", 0.0505, 0.4046, 0.0485], ["O", "4a", 0.0816, 0.4437, 0.8192], ["O", "4a", 0.2503, 0.2044, 0.7052], ["O", "4a", 0.271, 0.1618, 0.3735], ["N", "4a", 0.1445, 0.1459, 0.0697], ["N", "4a", 0.1809, 0.1671, 0.8356], ["N", "4a", 0.4683, 0.1037, 0.4114]], "relaxed_in": "r²SCAN+rVV10", "starting_structure": "a measured one from the Crystallography Open Database"}, "values": {"band_gap_eV": 5.23, "gap_type": "indirect", "valence_top_at": "near k = (0.25, 0, 0.41)", "conduction_bottom_at": "zone-boundary point k = (0.5, 0.5, 0.5)", "least_direct_gap_eV": 5.32, "least_direct_gap_at": "near k = (0.39, 0.61, 0.48)", "band_gap_with_spin_orbit_eV": 5.23}, "ground_state": {"method": "r²SCAN+rVV10", "program": "dft", "energy_above_hull_meV_per_atom": 532, "band_gap_eV": 4.04, "magnetic_order": "none"}, "notes_on_the_results": {"notes": ["Spin–orbit coupling doesn't change the gap in r²SCAN on this structure, and so is taken not to change HSE06's.", "The remaining notes are on the crystal's structure and ground state.", "Its volume ends 6% smaller than in the measured structure from which it began. The calculation leaves out thermal and zero-point expansion."]}, "run_times": {"this_property": ["HSE06 single point with band energies (30 atoms, 24 k-points, bands at 5 k-points): 34 s on 16 vCPUs (AMD EPYC).", "r²SCAN single point (30 atoms, 40 k-points): 15 s on 4 vCPUs (AMD EPYC).", "r²SCAN single point (30 atoms, 180 k-points): 13 s on 16 vCPUs (AMD EPYC).", "r²SCAN single point with band energies, 3 runs (30 atoms, 40 k-points): from 8 s (bands at 17 k-points) to 12 s (bands at 66 k-points) on 16 vCPUs (AMD EPYC), summing to 31 s.", "r²SCAN+SOC single point with band energies (30 atoms, 40 k-points, with a search for the band edges over many further k-points): 48 s on 16 vCPUs (AMD EPYC).", "Together these used 35 vCPU-minutes.", "Of these, the runs added for a study of the band edges with spin–orbit coupling (methods run: r²SCAN, r²SCAN+SOC) used 26 vCPU-minutes.", "A calculation may also rest on runs that weren't added for it."]}}